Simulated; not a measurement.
{"formula": "Mn2InO5", "space_group": "Pbam", "property": "altermagnetism and spin splitting", "method": {"name": "r²SCAN+U (U = 1.7 eV on Mn)", "program": "dft", "known_error": "Its classing of a given order agreed with a second analysis for all 137 antiferromagnets in our tests, and r²SCAN overstated the largest splitting by 40% in the one metal that we set against photoemission (Yang et al., arXiv:2405.12575)."}, "notes": ["The remaining notes are on the crystal's structure and ground state.", "In our tests on oxides, the gap in r²SCAN with a U missed measured ones by 0.5 eV on average, and was about as often too wide as too narrow.", "r²SCAN+U can choose the wrong magnetic order, or give one to a crystal that really has none."], "structure": {"cell": {"a": 7.627, "b": 8.02, "c": 5.62}, "sites": [["Mn", "4e", 0, 0, 0.2437], ["Mn", "4g", 0.1044, 0.3434, 0], ["In", "4h", 0.1537, 0.6469, 0.5], ["O", "4f", 0, 0.5, 0.2369], ["O", "4g", 0.1294, 0.9014, 0], ["O", "4h", 0.1432, 0.9174, 0.5], ["O", "8i", 0.1398, 0.1919, 0.2501]], "relaxed_in": "r²SCAN+U (U = 1.7 eV on Mn)", "starting_structure": "a calculated one from the Materials Project"}, "values": {"is_altermagnet": true, "largest_spin_moment_within_a_sphere_μB": 3.28, "wave_type": "d", "mean_splitting_in_the_top_1_eV_of_filled_states_eV": 0.034, "mean_splitting_in_the_bottom_1_eV_of_empty_states_eV": 0.014, "largest_splitting_in_those_filled_states_eV": 0.177, "is_clearly_below_other_sorts_of_order": true, "best_other_order_less_best_altermagnet_meV_per_magnetic_atom": 1.7}, "ground_state": {"method": "r²SCAN+U", "program": "dft", "energy_above_hull_meV_per_atom": 6, "magnetic_order": "antiferromagnetic"}, "notes_on_the_results": {"notes": ["In the calculated order, spins are parallel out to 3.18 Å, and opposed in all of the Mn1–Mn2 pairs at 3.54 Å and in all of the Mn2–Mn2 pairs at 4.10 Å. An element's sites are numbered as they come in the structure. The real crystal's pattern can be another.", "It is an altermagnet, of d-wave type. No translation or inversion takes one spin's atoms to the other's, but a twofold screw rotation does. So the two spins' bands are split, with a sign that changes across two surfaces through Γ. Of the orders that were searched, the best that isn't an altermagnet lies 1.7 meV per Mn higher. That compares the best order of each sort on the structure and k-points of the search's rougher runs, and so leaves out what each gains by relaxing. An order that alternates from cell to cell is no altermagnet. For each of the 7 distinct ways to double the cell, the one that is most like this order was also run, with no atom moved from this order's own relaxed structure. The lowest of those, which alternates across the (001) planes, lies 1.8 meV per Mn higher. The energy that is given for the best other order counts the lowest of the doubled cells too.", "The splittings leave out spin–orbit coupling, and are between each band and the same band of the other spin at its k-point. A mean splitting is over a mesh of 251 k-points that is skewed to keep off the planes where symmetry allows no splitting. The largest splitting found in the top 1 eV of the filled states is 0.18 eV, between −0.36 and −0.19 eV from the valence top, at a point near k = (0.33, 0.28, 0.18). Bands are paired in order of energy, which understates a splitting where they cross. Here k is in the reciprocal axes of the conventional cell."]}, "run_times": {"this_property": ["r²SCAN+U single point with band energies (32 atoms, 120 k-points, bands at 125 k-points, spin-polarised): 56 s on 16 vCPUs (AMD EPYC).", "r²SCAN+U single point, 8 runs (spin-polarised): from 14 s (32 atoms, 64 k-points) to 67 s (64 atoms, 32 k-points) on 16 vCPUs (AMD EPYC), summing to 6.0 min.", "Together these used 1.8 vCPU-hours."]}}